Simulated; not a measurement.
{"formula": "RbGaI2", "space_group": "R-3m", "property": "effective masses", "method": {"name": "r²SCAN+rVV10 without spin–orbit coupling or phonons, as the bare bands' conductivity masses, averaged over each edge's carriers at 300 K", "program": "The DFT code and BoltzTraP2 26.3.1", "known_error": "We have no test on bands as narrow as its holes', whose masses depend strongly on the functional, and whose real carriers often hop as small polarons, while in our tests the electrons' masses of 12 semiconductors were 8% off HSE06's."}, "notes": ["A carrier's mass is the harmonic mean over directions.", "The distance to the next band is the least at one k-point, among the states within 0.1 eV of the edge.", "Spin–orbit coupling on its heavy atoms can change the masses markedly.", "Coordinates of k are in the reciprocal axes of the conventional cell.", "The remaining notes are on the crystal's structure and ground state.", "The gap of a halide in r²SCAN+rVV10 is typically 25 to 35% too narrow, by our tests."], "values": {"electron_mass_mₑ": 0.49, "electron_masses_by_direction_mₑ": {"in the ab plane": 0.36, "along c": 1.9}, "electron_density_of_states_mass_mₑ": 0.58, "effective_density_of_conduction_states_at_300_K_per_cm3": 1.1e+19, "conduction_bottom_at": "zone-boundary point k = (0, 0, 1.5)", "distance_to_the_next_conduction_band_eV": 1.02, "hole_mass_mₑ": 3.1, "hole_masses_by_direction_mₑ": {"in the ab plane": 2.2, "along c": 19}, "hole_density_of_states_mass_mₑ": 12, "effective_density_of_valence_states_at_300_K_per_cm3": 1.1e+21, "valence_top_at": "near k = (0.32, 0.36, 0.5)", "distance_to_the_next_valence_band_eV": 0.87}, "structure": {"cell": {"a": 4.868, "c": 24.285}, "sites": [["Rb", "3a", 0, 0, 0], ["Ga", "3b", 0, 0, 0.5], ["I", "6c", 0, 0, 0.2404]], "relaxed_in": "r²SCAN+rVV10", "starting_structure": "a calculated one from the Alexandria database"}, "ground_state": {"method": "r²SCAN+rVV10", "program": "dft", "energy_above_hull_meV_per_atom": 130, "magnetic_order": "none"}, "run_times": {"this_property": ["r²SCAN+rVV10 single point with band energies, 3 runs (4 atoms, 64 k-points): from 4 s (bands at 1 k-point) to 7 s (bands at 48 k-points) on 4 vCPUs (Intel Xeon), summing to 17 s.", "r²SCAN+rVV10 single point with band energies, 4 runs (4 atoms, 64 k-points): from 5 s (bands at 284 k-points) to 14 s (bands at 320 k-points) on 16 vCPUs, summing to 35 s.", "BoltzTraP2, band interpolation and Boltzmann transport (4 atoms, 2 bands, 596 irreducible k-points): 19 s on 4 vCPUs (AMD EPYC).", "Together these used 12 vCPU-minutes."]}}